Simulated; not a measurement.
{"formula": "HfNb2Te2", "space_group": "I4/mmm", "property": "orbital make-up of the electronic states", "method": {"name": "r²SCAN+rVV10, with Löwdin's projections of the states", "program": "our DFT code", "known_error": "In our tests on 61 crystals, our DFT code and VASP agreed within 0.05 eV on a centre and 1 point on a share nine times in ten, but another choice of orbitals often changes a share by 10 to 60% of itself, and typically moves a centre by 0.1 eV, or by 0.3 for an early metal's d and 0.7 for a metal's p."}, "notes": ["Our DFT code projects the states on free atoms' orbitals, made orthogonal by Löwdin's method, and our own script averages over energy, so counts and shares are approximate.", "A shell's centre is the mean energy of the middle 80% of its filled states, over all its element's atoms, and its marks are the means around their 10% and 90% points. Its count includes its share of the bonds, so a formally empty shell has one too.", "Energies are from the Fermi level, and states are counted down to −17 eV. A shell may have gaps between its marks, so its centre is a mean and needn't be a level. Weight in a distant band can pull a mark far out, and the centre too.", "Densities of states are of both spins, and are converged to about 5%, except beside narrow peaks and in dips. Those at the Fermi level are averaged over about 0.1 eV, so beside a steep edge they take in its tail.", "The rest of the states lies in shells that aren't named, such as most elements' outer s, or in no orbital, as between the atoms. Most metals' empty p shells aren't projected on, so their neighbours' counts and shares take in part of that weight.", "These states are calculated without spin–orbit coupling, which would split Hf 5d and Te 5p."], "values": {"filled_shells": {"Hf 5d": {"electrons_per_atom": 3.0, "centre_eV": -1.95, "lower_mark_eV": -4.6, "upper_mark_eV": -0.6}, "Nb 4d": {"electrons_per_atom": 4.4, "centre_eV": -2.29, "lower_mark_eV": -5.7, "upper_mark_eV": -0.6}, "Te 5s": {"electrons_per_atom": 1.7, "centre_eV": -12.28, "lower_mark_eV": -13.2, "upper_mark_eV": -7.3}, "Te 5p": {"electrons_per_atom": 4.2, "centre_eV": -4.1, "lower_mark_eV": -6.0, "upper_mark_eV": -1.9}}, "states_at_the_fermi_level_per_eV_per_atom": 0.6, "mean_states_per_eV_per_atom_in_ranges_from_the_fermi_level": {"−1.5 to 0 eV": 0.76, "−0.3 to 0 eV": 0.56, "0 to 0.3 eV": 0.63, "0 to 1.5 eV": 0.66}, "shares_at_the_fermi_level_percent": {"Nb 4d": 67, "Hf 5d": 16, "Te 5p": 11, "Te 5s": 2, "the rest": 5}, "states_at_the_fermi_level_per_eV_per_atom_of_its_element": {"Hf 5d": 0.47, "Nb 4d": 1.0, "Te 5s": 0.026, "Te 5p": 0.16}}, "structure": {"cell": {"a": 3.54, "c": 18.328}, "sites": [["Hf", "2a", 0, 0, 0], ["Nb", "4e", 0, 0, 0.4104], ["Te", "4e", 0, 0, 0.1647]], "relaxed_in": "r²SCAN+rVV10", "starting_structure": "a calculated one from the Open Quantum Materials Database"}, "ground_state": {"method": "r²SCAN+rVV10", "program": "our DFT code", "energy_above_hull_meV_per_atom": 131, "magnetic_order": "none"}, "notes_on_the_results": {"notes": ["Within 1.5 eV of the Fermi level the density of states, per eV and atom and averaged over about 0.1 eV, is highest (1.52) at −1.30 eV. It stays above half of that from −1.83 to −0.98 eV, which reaches beyond those 1.5 eV. Within 1.5 eV of the Fermi level it is lowest (0.32) at +1.05 eV."]}, "run_times": {"this_property": ["Our DFT code, r²SCAN+rVV10 single point with density of states (5 atoms, 10×10×10 k-mesh, 19×19×19 k-mesh for the density of states): 26 s on 16 vCPUs (Intel Xeon)."]}}